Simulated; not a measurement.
{"formula": "Ba3Mg3Ag8", "space_group": "Immm", "property": "plasma frequency and Fermi velocity", "method": {"name": "r²SCAN", "program": "The DFT code and BoltzTraP2 26.3.1", "known_error": "In our tests on 28 metals, its plasma frequencies missed the measured ones by 13% in the median and were mostly too high, most of all in the magnets Fe and FeSn, at 1.7 and 2.6 times the measured."}, "notes": ["BoltzTraP2 interpolated the bands from 2022 irreducible k-points. The sums over the Fermi surface are at 300 K, without spin–orbit coupling. The plasma frequency is Drude's, unscreened. All electrons are taken to have one mean free path λ, which isn't calculated. Correlations that make electrons heavier are left out."], "values": {"plasma_frequency_eV": 3.6, "rms_fermi_velocity_1e5_m_per_s": 5.23, "resistivity_times_mean_free_path_1e-16_ohm_m2": 21.6, "lowest_plasma_frequency_eV": 3.06, "highest_plasma_frequency_eV": 4.39, "resistivity_times_mean_free_path_along_best_axis_1e-16_ohm_m2": 15.3, "resistivity_times_mean_free_path_along_worst_axis_1e-16_ohm_m2": 28.7}, "structure": {"cell": {"a": 4.893, "b": 9.975, "c": 14.546}, "sites": [["Ba", "2a", 0, 0, 0], ["Ba", "4i", 0, 0, 0.2908], ["Mg", "2d", 0.5, 0, 0.5], ["Mg", "4h", 0, 0.2007, 0.5], ["Ag", "8l", 0, 0.2861, 0.1285], ["Ag", "8l", 0, 0.3519, 0.3361]], "relaxed_in": "r²SCAN", "starting_structure": "a calculated one from the Alexandria database"}, "ground_state": {"method": "r²SCAN", "program": "dft", "energy_above_hull_meV_per_atom": 53, "magnetic_order": "none"}, "notes_on_the_results": {"notes": ["The plasma frequency is 4.39 eV along a, 3.22 along b and 3.06 along c, with a root mean square of 3.60. On their own k-mesh, these sums have 0.46 states per eV and atom at the Fermi level.", "The resistivity times λ is 15.3 × 10⁻¹⁶ Ω m² along a, 25.7 along b and 28.7 along c, with a harmonic mean of 21.6."]}, "run_times": {"this_property": ["r²SCAN single point with band energies, 11 runs (14 atoms, 135 k-points): from 13 s (bands at 54 k-points) to 67 s (bands at 320 k-points) on 16 vCPUs, summing to 7.0 min.", "BoltzTraP2, band interpolation and Boltzmann transport, 5 runs (14 atoms, 8 bands): from 4 s (54 irreducible k-points) to 49 s (2,022 irreducible k-points) on 4 vCPUs (AMD EPYC), summing to 75 s.", "Together these used 2.0 vCPU-hours."]}}